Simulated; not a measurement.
{"formula": "GdCu2Sn2", "space_group": "P4/nmm", "property": "Mössbauer parameters", "of": {"nucleus": "119Sn"}, "method": {"name": "r²SCAN", "program": "dft", "known_error": "In our tests its isomer shifts missed 27 measured ones by 0.12 mm/s on average, and its splittings were typically a quarter off, and too large for tin(II)."}, "notes": ["The parameters are for atoms at rest. Velocities are for the γ ray of 23.87 keV. The splitting has the sign of eQVzz, for the excited level's tabulated quadrupole moment Q of −132 mb (Stone, IAEA, INDC(NDS)-0833, 2021). A site's number counts its element's sites in the structure's order.", "The hyperfine field rests on the calculated magnetic order, leaves out its orbital and dipolar parts, and isn't given as a value. At Sb in Pd₂MnSb it was 15% too large (Phys. Rev. C 13, OSTI 7362589).", "The isomer shift is against CaSnO₃ or SnO₂, from the density at the nucleus by a straight line that is fitted to the measured shifts of 27 sites. How well it ranks similar crystals hasn't been tested.", "Spin–orbit coupling is left out, which can move the gradients at and beside Gd and Sn. In our tests it moved some heavy elements' by next to nothing, and Bi's in Bi₂Se₃ by over half.", "The gradients are those of the magnetic state, whose order, uneven filling of the orbitals or slight distortion can give a site a gradient or an asymmetry that the structure's symmetry forbids.", "The remaining notes are on the crystal's structure and ground state.", "A real form can lie above another if it is made at high pressure or temperature. DFT can also misrank two forms, as r²SCAN puts rutile above anatase, and hcp Co above bcc.", "r²SCAN puts grey tin, the reference for Sn, about 0.1 eV per atom too far below white tin, the metal (against the real difference in Mehl et al., arXiv:2010.07168). So a metal's formation energy can be about 0.1 eV too high for each Sn atom, as our fit to measured intermetallics also finds, with a wide scatter. That changes its energy above the hull only where elemental Sn is a competing phase.", "r²SCAN can choose the wrong magnetic order in a metal."], "caution": "The crystal's structure or ground state is in some doubt; see the notes after the results.", "structure": {"origin_choice": 2, "cell": {"a": 4.382, "c": 10.632}, "sites": [["Gd", "2c", 0.25, 0.25, 0.2373], ["Cu", "2a", 0.75, 0.25, 0], ["Cu", "2c", 0.25, 0.25, 0.6376], ["Sn", "2b", 0.75, 0.25, 0.5], ["Sn", "2c", 0.25, 0.25, 0.8717]], "relaxed_in": "r²SCAN", "starting_structure": "a calculated one from the Materials Project"}, "values": {"sites": {"Sn1": {"isomer_shift_mm_per_s": 1.92, "quadrupole_splitting_mm_per_s": 1.26, "Vzz_1e21_V_per_m2": -15.2, "asymmetry": 0, "Vzz_axis": "along c", "contact_hyperfine_field_T": null}, "Sn2": {"isomer_shift_mm_per_s": 1.63, "quadrupole_splitting_mm_per_s": -0.04, "contact_hyperfine_field_T": null}}, "mean_isomer_shift_mm_per_s": 1.77}, "ground_state": {"method": "r²SCAN", "program": "dft", "energy_above_hull_meV_per_atom": 20, "magnetic_order": "antiferromagnetic"}, "notes_on_the_results": {"notes": ["At Sn1 the calculation gives a contact hyperfine field of zero.", "At Sn2, a coarser mesh of k-points changes the quadrupole splitting by 0.02 mm/s.", "So its gradient, in 10²¹ V/m², isn't given as a value: Vzz = +0.51 along c (towards a neighbouring Cu) and η = 0.", "At Sn2 the calculation gives a contact hyperfine field of size 11.3 T.", "By Löwdin's projections, Sn1's valence shell holds 1.45 s and 3.00 p electrons, of which the p orbital along the axis of Vzz holds 1.19 electrons, and the two across it 0.91 each on average; Sn2's valence shell holds 1.42 s and 3.40 p electrons, of which the p orbital along the axis of Vzz holds 1.13 electrons, and the two across it 1.14 each on average. These counts move charge from anions to cations, so they compare only between sites with like neighbours, and to about 0.03 electron. In our tests such counts followed large changes of a gradient, but not always those of about 10%. In a few test crystals an s electron was worth about +3.6 mm/s of shift, and a p electron −0.4.", "The remaining notes are on the crystal's structure and ground state.", "Another structure of this formula, one built by analogy with a form of GdCu₂Ge₂, in space group C2/m, lies 18 meV per atom below the crystal."]}, "run_times": {"this_property": ["r²SCAN single point with electric field gradients, 2 runs (10 atoms, spin-polarised): 1.7 min (968 k-points) and 5.0 min (1,960 k-points) on 16 vCPUs (AMD EPYC).", "r²SCAN single point (10 atoms, 432 k-points, spin-polarised): 88 s on 16 vCPUs (AMD EPYC).", "Together these used 2.2 vCPU-hours."]}}